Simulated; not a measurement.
{"formula": "Sr2MgPd2Zn", "space_group": "Ibam", "property": "plasma frequency and Fermi velocity", "method": {"name": "r²SCAN", "program": "The DFT code and BoltzTraP2 26.3.1", "known_error": "In our tests on 28 metals, its plasma frequencies missed the measured ones by 13% in the median and were mostly too high, most of all in the magnets Fe and FeSn, at 1.7 and 2.6 times the measured."}, "notes": ["BoltzTraP2 interpolated the bands from 12926 irreducible k-points. The sums over the Fermi surface are at 300 K, without spin–orbit coupling. The plasma frequency is Drude's, unscreened. All electrons are taken to have one mean free path λ, which isn't calculated. Correlations that make electrons heavier are left out."], "values": {"plasma_frequency_eV": 3.27, "rms_fermi_velocity_1e5_m_per_s": 5.39, "resistivity_times_mean_free_path_1e-16_ohm_m2": 27.7, "lowest_plasma_frequency_eV": 2.12, "highest_plasma_frequency_eV": 3.73, "resistivity_times_mean_free_path_along_best_axis_1e-16_ohm_m2": 22.1, "resistivity_times_mean_free_path_along_worst_axis_1e-16_ohm_m2": 50.9}, "structure": {"cell": {"a": 6.146, "b": 15.36, "c": 6.222}, "sites": [["Sr", "8j", 0.2449, 0.3313, 0], ["Mg", "4a", 0, 0, 0.25], ["Pd", "8j", 0.2402, 0.5991, 0], ["Zn", "4b", 0.5, 0, 0.25]], "relaxed_in": "r²SCAN", "starting_structure": "a calculated one from the Alexandria database"}, "ground_state": {"method": "r²SCAN", "program": "dft", "energy_above_hull_meV_per_atom": 31, "magnetic_order": "none"}, "notes_on_the_results": {"notes": ["The plasma frequency is 3.73 eV along a, 3.68 along c and 2.12 along b, with a root mean square of 3.27. On their own k-mesh, these sums have 0.34 states per eV and atom at the Fermi level.", "The resistivity times λ is 22.1 × 10⁻¹⁶ Ω m² along a, 23.0 along c and 50.9 along b, with a harmonic mean of 27.7."]}, "run_times": {"this_property": ["r²SCAN single point with band energies, 27 runs (12 atoms, 147 k-points): from 13 s (bands at 50 k-points) to 2.1 min (bands at 320 k-points) on 16 vCPUs, summing to 21 min.", "BoltzTraP2, band interpolation and Boltzmann transport, 5 runs (12 atoms, 6 bands): from 5 s (50 irreducible k-points) to 42 s (2,236 irreducible k-points) on 4 vCPUs (AMD EPYC), summing to 77 s.", "BoltzTraP2, band interpolation and Boltzmann transport, 2 runs (12 atoms, 6 bands): 1.7 min (5,842 irreducible k-points) and 13 min (12,926 irreducible k-points) on 32 vCPUs.", "Together these used 13 vCPU-hours."]}}